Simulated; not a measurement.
{"formula": "LaPd8In2", "space_group": "C2/m", "property": "orbital make-up of the electronic states", "method": {"name": "r²SCAN, with Löwdin's projections of the states", "program": "our DFT code", "known_error": "In our tests on 61 crystals, our DFT code and VASP agreed within 0.05 eV on a centre and 1 point on a share nine times in ten, but another choice of orbitals often changes a share by 10 to 60% of itself, and typically moves a centre by 0.1 eV, or by 0.3 for an early metal's d and 0.7 for a metal's p."}, "notes": ["Our DFT code projects the states on free atoms' orbitals, made orthogonal by Löwdin's method, and our own script averages over energy, so counts and shares are approximate.", "A shell's centre is the mean energy of the middle 80% of its filled states, over all its element's atoms, and its marks are the means around their 10% and 90% points. Its count includes its share of the bonds, so a formally empty shell has one too.", "Energies are from the Fermi level, and states are counted down to −12 eV, or −17 for La 5d, In 5s and In 5p. A shell may have gaps between its marks, so its centre is a mean and needn't be a level. Weight in a distant band can pull a mark far out, and the centre too.", "Densities of states are of both spins, and are converged to about 5%, except beside narrow peaks and in dips. Those at the Fermi level are averaged over about 0.1 eV, so beside a steep edge they take in its tail.", "The rest of the states lies in shells that aren't named, such as most elements' outer s, or in no orbital, as between the atoms. Most metals' empty p shells aren't projected on, so their neighbours' counts and shares take in part of that weight.", "The d shell of La is wide enough to take in part of the neighbours' states, so its weight in the filled states and at the Fermi level can be too high.", "The f shell of La is empty in the free atom, so its count is mixed in from other states, and its weight in the filled states and at the Fermi level depends much on the projection.", "These states are calculated without spin–orbit coupling, which would split In 5p."], "structure": {"cell": {"a": 14.545, "b": 4.174, "c": 6.552, "beta": 107.79}, "sites": [["La", "2a", 0, 0, 0], ["Pd", "4i", 0.0956, 0, 0.47], ["Pd", "4i", 0.1822, 0, 0.9175], ["Pd", "4i", 0.3527, 0, 0.7881], ["Pd", "4i", 0.4595, 0, 0.2824], ["In", "4i", 0.2807, 0, 0.3406]], "relaxed_in": "r²SCAN", "starting_structure": "a calculated one from the Alexandria database"}, "values": {"filled_shells": {"La 5d": {"electrons_per_atom": 2.1, "centre_eV": -3.12, "lower_mark_eV": -4.7, "upper_mark_eV": -0.8}, "La 4f": {"electrons_per_atom": 0.3, "centre_eV": -2.47, "lower_mark_eV": -4.0, "upper_mark_eV": -1.0}, "Pd 4d": {"electrons_per_atom": 9.3, "centre_eV": -2.74, "lower_mark_eV": -4.3, "upper_mark_eV": -1.2}, "In 5s": {"electrons_per_atom": 1.1, "centre_eV": -6.38, "lower_mark_eV": -8.2, "upper_mark_eV": -1.7}, "In 5p": {"electrons_per_atom": 2.0, "centre_eV": -3.61, "lower_mark_eV": -6.1, "upper_mark_eV": -0.7}}, "states_at_the_fermi_level_per_eV_per_atom": 0.39, "mean_states_per_eV_per_atom_in_ranges_from_the_fermi_level": {"−1.5 to 0 eV": 0.87, "−0.3 to 0 eV": 0.37, "0 to 0.3 eV": 0.41, "0 to 1.5 eV": 0.36}, "shares_at_the_fermi_level_percent": {"Pd 4d": 43, "In 5p": 18, "La 5d": 11, "In 5s": 5, "La 4f": 1, "the rest": 22}, "states_at_the_fermi_level_per_eV_per_atom_of_its_element": {"La 5d": 0.47, "La 4f": 0.028, "Pd 4d": 0.23, "In 5s": 0.11, "In 5p": 0.38}}, "ground_state": {"method": "r²SCAN", "program": "our DFT code", "energy_above_hull_meV_per_atom": 77, "magnetic_order": "none"}, "notes_on_the_results": {"notes": ["Within 1.5 eV of the Fermi level the density of states, per eV and atom and averaged over about 0.1 eV, is highest (1.90) at the lower end of that range. Within 1.5 eV of the Fermi level it is lowest (0.28) at +1.20 eV."]}, "run_times": {"this_property": ["Our DFT code, r²SCAN single point with density of states (11 atoms, 486 k-points, 3,179-point k-mesh for the density of states): 91 s on 16 vCPUs (Intel Xeon)."]}}